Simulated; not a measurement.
{"film": "amorphous In–Ga–Zn oxide (In:Ga:Zn = 5:1:6)", "defect": "one added H", "method": "Plane-wave PAW DFT in VASP 6.6.1, with the potentials In_d, Ga_d_GW, Zn, O and H, at 450 eV, in a periodic amorphous cell of about 72 metal atoms, made self-consistent at the one k-point (¼, ¼, ¼). Each run begins with a rough one in PBEsol, which in a charged cell gives a BRMIX warning, as it starts from neutral atoms. Every run is a single point at a structure that r²SCAN relaxed in our DFT code, in a cell that a learned potential had quenched. A defect's structure is a minimum from a search about one site. It needn't be the lowest there, nor its charge the stable one. The cell has one defect for about 100 O, and a uniform background cancels any charge. Its O are matched to the perfect film's by the least movement, which also names any vacant site, and a distance from the defect is from the nearest of that site and its H. r²SCAN and LAK are meta-GGAs, and HSE06 is a screened hybrid. A shift is a core electron's binding energy, as XPS sees it, less its element's mean in the perfect cell. An initial-state shift has no hole, and is that of the depth of r²SCAN's 1s level, for the metals too. A shift with the hole comes from the cost in total energy of taking an electron from one atom's O 1s, In 3d, Ga 2p or Zn 2p shell and out of the cell, while the valence electrons relax, without spin, and the atoms and the other core electrons are held. That cost less the 1s level's depth is set against its mean over eight O, or two atoms of that metal, drawn at random from the perfect cell, and the difference is added to the initial-state shift. A defect's cell is aligned with the perfect one on the levels of the half of the atoms that lie furthest from the defect. The atoms described are any hydroxyl's O, the nearest metal to any H on metal and, where electrons are trapped, the nearby metal or pair of metals whose spheres gain most s electrons in r²SCAN. Beside an H, those must also match the metals that hold the electrons in our DFT code. If that leaves no O or no metal, the most changed one is added, which is that within 4 Å whose 1s level the defect moves most, up or down. In, Ga and Zn count as bonded to O within 2.65, 2.35 and 2.5 Å, and to H within 2.45, 2.2 and 2.25, and H to O within 1.3.", "film's_making": "The film is modelled by 7 cubic, periodic and stoichiometric cells of 162 atoms, with no surface and no hydrogen of their own. A learned potential cooled each from a melt, at 10 K/ps from 1,900 to 700 K, at no pressure. 1 more of this film's cells was dropped for beginning to crystallise. r²SCAN relaxed the cells to zero pressure, though a cube keeps a shear stress of about 1 GPa, and aged them: it put a vacancy (neutral, and +2) or a proton at each O, or a hydride beside each metal atom, relaxed, undid that and relaxed again, and kept any form that was over 0.04 eV lower with no O–O or metal–metal bond. A wider search can still find lower ones. A sputtered or ALD film isn't made so, and its structure may differ.", "known_errors": "An initial-state shift can have the wrong sign beside a defect: in our first 450 or so defects, r²SCAN's hole added 0.4 to 1.0 eV at a hydroxyl, and took 0.3 to 1.0 eV from a metal with trapped electrons, 0.2 ± 0.1 from a hydride's metal and 0.1 ± 0.2 from an O beside a vacancy. Beside a charged defect that was alone, with no free carriers, the shifts would be roughly 0.2 eV higher for each positive charge and lower for each negative one, which can be 100% of them, and that isn't added. The few drawn atoms leave the zero of the shifts with a hole unsure by about 0.04 eV, or 8% of a shift of 0.5 eV. In five defects' cells, a cutoff of 600 eV or four k-points moved r²SCAN's shifts by at most 0.01 eV, or 2% of their mean size. Between gases, such shifts were within about 5% of those of PySCF with all electrons, though each metal had only two or three gases. No larger cell was tried, and no second code has repeated a film.", "lab_check": "Against hydroxyls' measured O 1s shifts in eight crystalline hydroxides and oxyhydroxides, r²SCAN's were 14% (0.16 eV) off on average, mostly too small, which passes our bar of 25%. LAK's and HSE06's were 12% off. In amorphous InGaZnO₄, ZnGa₂O₄ and ZnAl₂O₄, seven separations of O 1s from a metal's line, less the same in that metal's own oxide, were 92% (0.23 eV) off in r²SCAN, which misses that bar, though the sources themselves scatter by 0.1 to 0.3 eV. The shifts of metal–metal bonds in GaSe and InSe had the right sign and were 33% too small, but are too few for a test. No shift at a vacancy or a hydride was checked.", "series": "XPS shifts: added H atoms in amorphous In–Ga–Zn oxide (In:Ga:Zn = 5:1:6)", "cell": {"name": "cell 4, site 100", "atoms_with_no_defect": "In30 Ga6 Zn36 O90", "side_Å": 12.75, "film's_density_g/cm³": 6.14}, "charge": "−1", "hydrogen_is": "H on metal", "atoms_within_4_Å_of_the_defect_or_described_below,_by_their_numbers_in_this_cell,_xyz_in_Å": "H 162: 0.00 0.00 0.00; In 28: -0.93 0.18 1.59; Zn 46: -0.69 -0.04 -1.78; O 130: -1.31 -1.87 -1.16; O 153: 0.09 1.83 -1.81; O 150: -0.75 -1.91 1.97; O 137: -1.43 2.18 1.33; Zn 54: 1.28 -1.42 2.28; O 133: 1.64 2.49 0.52; O 76: 0.77 0.37 2.96; In 5: -0.28 3.13 -0.15; O 100: -3.02 -0.13 1.12; O 134: 2.92 -0.26 -1.44; In 7: -0.37 -3.24 0.28; O 161: -2.60 0.37 -2.05; O 149: 1.62 -2.79 0.88; Zn 40: -3.07 -1.21 -0.56; O 78: 3.02 -0.51 1.55; Zn 47: 2.91 -1.92 -0.35; In 11: 1.95 1.15 -2.70; In 25: 3.31 1.19 0.24; O 103: 0.31 -0.06 -3.64", "about_this_form": ["This form came from a search for H on metal, which usually isn't the lowest at this charge: in r²SCAN a hydroxyl beside a metal–metal bond is often lower."], "atoms": [{"line": "O 1s of atom 150", "is": "the most changed O within 4 Å", "neighbours_(and_how_many_O_each_metal_has)": "Zn at 1.94 Å (4 O), Zn at 2.10 Å (5 O), In at 2.13 Å (4 O), In at 2.18 Å (5 O)", "from_the_defect_Å": 2.85, "in_the_perfect_film": "Zn at 1.99 Å (4 O), Zn at 2.10 Å (5 O), In at 2.10 Å (5 O), In at 2.19 Å (5 O)", "moved_from_there_Å": 0.08, "initial-state_shift_in_r²SCAN_eV": -0.37, "of_which_the_change_from_the_perfect_film_eV": -0.22, "shift_with_the_hole_eV": {"r²SCAN": -0.36, "LAK": -0.37, "HSE06": -0.38}}, {"line": "In 3d of atom 28", "is": "the nearest metal to an H on metal", "neighbours": "O at 2.08, 2.13, 2.16 and 2.20 Å; H at 1.85 Å; nearest metal Zn at 2.81 Å", "from_the_defect_Å": 1.85, "in_the_perfect_film": "O at 2.03, 2.10, 2.13, 2.15 and 2.21 Å; nearest metal Zn at 2.94 Å", "moved_from_there_Å": 0.58, "initial-state_shift_in_r²SCAN_eV": -0.06, "of_which_the_change_from_the_perfect_film_eV": -0.19, "shift_with_the_hole_eV": {"r²SCAN": -0.19, "LAK": -0.22, "HSE06": -0.19}}], "other_atoms_within_4_Å": {"columns": "the atom (and its neighbours), its distance from the defect in Å, its initial-state shift in r²SCAN, and the change in that from the perfect film, in eV", "rows": ["Zn 46 (4 O and 1 H, was 4 O) 1.91 -0.02 0.19", "O 130 (InZn3) 2.56 -0.23 -0.21", "O 153 (In2Zn2, was In2Zn) 2.57 -0.68 0.02", "O 137 (In3) 2.93 -0.15 -0.10", "Zn 54 (5 O) 2.98 -0.12 0.05", "O 133 (In3Zn) 3.03 -0.38 0.01", "O 76 (In2Zn2) 3.08 0.05 0.02", "In 5 (6 O) 3.15 -0.25 0.06", "O 100 (In2GaZn) 3.22 0.21 -0.04", "O 134 (In2Zn2) 3.27 0.12 0.06", "In 7 (5 O) 3.27 0.08 -0.03", "O 161 (InZn3) 3.33 -0.68 -0.05", "O 149 (InZn3) 3.34 -0.01 -0.05", "Zn 40 (5 O) 3.35 -0.29 -0.01", "O 78 (In2Zn3) 3.44 -0.17 -0.04", "Zn 47 (5 O) 3.51 0.14 0.04", "In 11 (6 O) 3.52 -0.12 0.10", "In 25 (6 O) 3.53 0.11 0.01", "O 103 (In2Zn2) 3.66 0.21 0.02"]}, "initial-state_shifts_in_r²SCAN_of_the_cell's_90_O": {"mean_change_from_the_perfect_film_of_the_12_within_4_Å_eV": -0.05, "greatest_eV": {"here": 0.77, "at_the_same_sites_in_the_perfect_film": 1.01}, "number_over_+0.8_eV": {"here": 0, "at_the_same_sites_in_the_perfect_film": 1}}, "rough_addition_to_the_shifts_beside_the_defect_if_it_were_alone,_with_no_background_or_free_carriers,_as_a_point_charge_in_the_film's_calculated_static_permittivity_eV": -0.19, "mean_seconds_for_one_hole_on_16_vCPUs,_with_the_last_two_starting_from_r²SCAN's_orbitals": {"the start in PBEsol": 236, "r²SCAN": 364, "LAK": 484, "HSE06": 2390}, "run_times": ["r²SCAN ground state, with core levels and field gradients, in VASP, 2 runs (162 to 163 atoms): 506 to 558 s each on 16 vCPUs (AMD EPYC, Intel Xeon).", "single points with a core hole in r²SCAN, then LAK, then HSE06, in VASP, 2 runs (163 atoms): 3,061 to 3,893 s each on 16 vCPUs (Intel Xeon).", "LAK ground state, with core levels and field gradients, in VASP (163 atoms): 752 s on 16 vCPUs (AMD EPYC).", "HSE06 ground state, with core levels and field gradients, in VASP (163 atoms): 3,450 s on 16 vCPUs (AMD EPYC)."]}